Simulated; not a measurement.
{"material": "Sc2Ir", "space_group": "Fd-3m (227)", "method": "Plane-wave PAW DFT in our DFT code, on a perfect, fully ordered crystal, which may really be disordered, or stable only at another pressure or temperature. The main method, r²SCAN, relaxed it at 0 K within its space group, and searched its primitive cell for a lower electronic or magnetic state. Its Fermi surface is in r²SCAN, PBEsol, LAK (the meta-GGA of Lebeda, Aschebrock and Kümmel), HSE06 and r²SCAN with spin–orbit coupling, all from that structure and any moments, with no further search. Spin–orbit coupling is left out unless it's named. The interpolated bands were cut into sheets at a row of energies, for a thermal mean at 295 K, and Chambers's formula was summed over the electrons' semiclassical orbits on them, without magnetic breakdown. Except in any section on phonons, the scattering isn't calculated. Every state is assumed to have either the same mean free path λ or the same relaxation time, whose size then cancels from the weak-field Hall coefficient. In r²SCAN, PBEsol, LAK, HSE06 and r²SCAN with spin–orbit coupling the sheets are the program's coarser ones, since the run with the usual ones failed. The Hall tensors for assumed scattering in r²SCAN, PBEsol, LAK, HSE06 and r²SCAN with spin–orbit coupling, at 295 K, and any bands' parts of them, come instead from further runs, in which our own code summed the weak-field limit of Chambers's formula over the sheets' triangles, with no orbits. Those sheets were cut at the usual accuracy.", "definitions": "The Hall tensor R is that of E = (R B) × J, and is negative for electrons. Its mean is a third of its trace. The Hall density is 1/|eR|, from that mean, and counts the carriers only for a single round pocket. ρλ is the resistivity times an equal path, and its mean is that of the mean conductivity. The Hall mobility is the size of the mean R over the mean resistivity, so in an anisotropic metal it mixes directions. It's left out where the anisotropy is extreme, or puts it above the mobility for every choice of axes. The ballistic conductance is per area of the named plane. x lies along a, y in the plane of a and b, and z at right angles to both.", "tests": "Our tests, as shares of a Hall tensor's largest component (or of 0.5e-10 m³/C, if that is more), for assumed scattering: in the main method, finer meshes and sheets moved about 4,000 metals' tensors at 0 K by a median 0.3%, about one in 100 by over 10%, and the worst by 56%. Our own sum over the triangles stands in for the orbits where the usual sheets failed, where ρλ differs over tenfold between directions, or where the tensors at 0 and 295 K lie very far apart. In PBEsol, VASP with BoltzTraP2 repeated 131 cells of up to 8 atoms within a median 2.5% for equal paths and 5% for equal times, though a tenth were over about 20% off, and the worst 73%. The finer settings moved the mean transverse magnetoresistance at 100 T nm by a median 0.3% of itself and up to 20%, where it's over 0.001%. HSE06's k-mesh is twice as coarse as the others', and neither it nor the phonons' meshes were tested.", "lab_check": "Our Hall coefficients missed their lab check, which was fixed beforehand for equal paths. In 15 nonmagnetic compounds at room temperature, two of them silicides and none an aluminide, the main method's differed from the measured ones by a median 59%, with one sign wrong, and 5 of 14 elements' signs were wrong too. For equal times the compounds' differed by 57%, with no sign wrong. With the phonons' own scattering they differed by 39%, with no sign wrong, in the 14 that gave a value. Most of the measurements are of films or were read off figures, and three doubtful ones were left out. Other studies of three of our worst misses, which we looked for only afterwards, differ from those used by up to tenfold and lie nearer to ours, so these figures may overstate our errors up to twofold.", "series": ["The Ir–Sc system: Hall coefficients", "Crystals in Fd-3m with 4+12 Sc and 8 X in the primitive cell: Hall coefficients"], "doubts": ["Some of these results are doubtful; see the notes after them."], "with_the_phonons'_scattering": "Its phonons weren't calculated, so its stability is unchecked too.", "Hall_coefficient_at_295_K_for_assumed_scattering_1e-10_m3_C": {"r²SCAN": {"equal_mean_free_paths": -5.85, "equal_relaxation_times": -10.3}, "PBEsol": {"equal_mean_free_paths": -7.29, "equal_relaxation_times": -12.3}, "LAK": {"equal_mean_free_paths": -3.26, "equal_relaxation_times": -5.32}, "HSE06": {"equal_mean_free_paths": -9.1, "equal_relaxation_times": -15.1}, "r²SCAN with spin–orbit coupling": {"equal_mean_free_paths": -5.55, "equal_relaxation_times": -11.8}}, "its_mean_for_equal_paths": {"sign": "All 5 methods with a value have it negative, though they share that assumption.", "range_across_methods_1e-10_m3_C": 5.84, "as_percent_of_their_mean_size": 94.0}, "from_that_mean": {"r²SCAN": {"sign": "as of electrons", "Hall_density_1e22_per_cm3": 1.07, "Hall_density_per_atom": 0.205, "Hall_mobility_for_each_nm_of_path_cm2_V_s": 1.97}, "PBEsol": {"sign": "as of electrons", "Hall_density_1e22_per_cm3": 0.856, "Hall_density_per_atom": 0.165, "Hall_mobility_for_each_nm_of_path_cm2_V_s": 2.43}, "LAK": {"sign": "as of electrons", "Hall_density_1e22_per_cm3": 1.92, "Hall_density_per_atom": 0.369, "Hall_mobility_for_each_nm_of_path_cm2_V_s": 1.12}, "HSE06": {"sign": "as of electrons", "Hall_density_1e22_per_cm3": 0.686, "Hall_density_per_atom": 0.132, "Hall_mobility_for_each_nm_of_path_cm2_V_s": 2.88}, "r²SCAN with spin–orbit coupling": {"sign": "as of electrons", "Hall_density_1e22_per_cm3": 1.13, "Hall_density_per_atom": 0.217, "Hall_mobility_for_each_nm_of_path_cm2_V_s": 1.47}}, "by_band_in_r²SCAN_for_equal_paths": {"about": "The bands near the Fermi level, upwards in energy, but for those with next to no part. Two that a screw axis sticks together on a face of the zone count as one.", "bands": [{"percent_of_the_conductivity": 0.7, "part_of_the_mean_Hall_coefficient_1e-10_m3_C": 0.274}, {"percent_of_the_conductivity": 8.5, "part_of_the_mean_Hall_coefficient_1e-10_m3_C": 3.17}, {"percent_of_the_conductivity": 39.2, "part_of_the_mean_Hall_coefficient_1e-10_m3_C": 0.077}, {"percent_of_the_conductivity": 37.6, "part_of_the_mean_Hall_coefficient_1e-10_m3_C": -5.48}, {"percent_of_the_conductivity": 13.9, "part_of_the_mean_Hall_coefficient_1e-10_m3_C": -3.89}, {"percent_of_the_conductivity": 0.0, "part_of_the_mean_Hall_coefficient_1e-10_m3_C": -0.011}]}, "magnetoresistance": {"about": "The rise of the resistivity in a field, in % and to no finer than 0.001, for equal paths. It depends only on the field times the path. A mean is over fields and currents along x, y and z. These values have no lab check.", "transverse_mean": {"r²SCAN": {"100 T nm": 2.7, "1000 T nm": 61.0}, "PBEsol": {"100 T nm": 2.6, "1000 T nm": 61.0}, "LAK": {"100 T nm": 3.4, "1000 T nm": 76.0}, "HSE06": {"100 T nm": 2.3, "1000 T nm": 64.0}, "r²SCAN with spin–orbit coupling": {"100 T nm": 2.4, "1000 T nm": 72.0}}, "longitudinal_mean": {"r²SCAN": {"100 T nm": 1.3, "1000 T nm": 17.0}, "PBEsol": {"100 T nm": 1.2, "1000 T nm": 17.0}, "LAK": {"100 T nm": 1.8, "1000 T nm": 22.0}, "HSE06": {"100 T nm": 1.2, "1000 T nm": 20.0}, "r²SCAN with spin–orbit coupling": {"100 T nm": 0.95, "1000 T nm": 17.0}}}, "Fermi_surface": {"r²SCAN": {"rho_lambda_1e-16_ohm_m2": 29.6, "mean_speed_1e5_m_s": 1.28, "ballistic_conductance_1e15_S_m2": {"(001)": 0.245, "(110)": 0.253, "(111)": 0.254}}, "PBEsol": {"rho_lambda_1e-16_ohm_m2": 30.0, "mean_speed_1e5_m_s": 1.26, "ballistic_conductance_1e15_S_m2": {"(001)": 0.246, "(110)": 0.25, "(111)": 0.248}}, "LAK": {"rho_lambda_1e-16_ohm_m2": 29.1, "mean_speed_1e5_m_s": 1.33, "ballistic_conductance_1e15_S_m2": {"(001)": 0.248, "(110)": 0.256, "(111)": 0.26}}, "HSE06": {"rho_lambda_1e-16_ohm_m2": 31.6, "mean_speed_1e5_m_s": 1.43, "ballistic_conductance_1e15_S_m2": {"(001)": 0.227, "(110)": 0.237, "(111)": 0.24}}, "r²SCAN with spin–orbit coupling": {"rho_lambda_1e-16_ohm_m2": 37.8, "mean_speed_1e5_m_s": 0.891, "ballistic_conductance_1e15_S_m2": {"(001)": 0.191, "(110)": 0.199, "(111)": 0.199}}}, "at_0_K": {"Hall_coefficient_1e-10_m3_C": {"r²SCAN": {"equal_mean_free_paths": -11.7, "equal_relaxation_times": -11.2}}, "largest_change_of_a_component_with_finer_meshes_and_sheets_in_r²SCAN": {"equal_mean_free_paths": {"1e-10_m3_C": 0.023, "percent_of_the_largest_component": 0.2}, "equal_relaxation_times": {"1e-10_m3_C": 0.003, "percent_of_the_largest_component": 0.0}}}, "copper_calculated_likewise": {"Hall_coefficient_at_295_K_1e-10_m3_C": {"with_the_phonons'_scattering": {"r²SCAN": -0.399, "PBEsol": -0.389, "RPBE": -0.477}, "equal_mean_free_paths": {"r²SCAN": -0.357, "PBEsol": -0.358, "LAK": -0.35, "HSE06": -0.375}, "equal_relaxation_times": {"r²SCAN": -0.452, "PBEsol": -0.453, "LAK": -0.444, "HSE06": -0.472}}, "transverse_magnetoresistance_at_100_T_nm_percent": {"r²SCAN": 0.027, "PBEsol": 0.027, "LAK": 0.027, "HSE06": 0.028}}, "structure_in_r²SCAN": {"conventional_cell": {"lengths_A": [12.2715, 12.2715, 12.2715], "angles_deg": [90.0, 90.0, 90.0]}, "primitive_vectors_A": [[0.0, 6.1358, 6.1358], [6.1358, 0.0, 6.1358], [6.1358, 6.1358, 0.0]], "fractional_sites": [["Sc", 0.625, 0.625, 0.625], ["Sc", 0.625, 0.625, 0.125], ["Sc", 0.625, 0.125, 0.625], ["Sc", 0.125, 0.625, 0.625], ["Sc", 0.4382, 0.0618, 0.0618], ["Sc", 0.0618, 0.4382, 0.4382], ["Sc", 0.0618, 0.4382, 0.0618], ["Sc", 0.4382, 0.0618, 0.4382], ["Sc", 0.0618, 0.0618, 0.4382], ["Sc", 0.4382, 0.4382, 0.0618], ["Sc", 0.8118, 0.1882, 0.8118], ["Sc", 0.1882, 0.8118, 0.1882], ["Sc", 0.1882, 0.8118, 0.8118], ["Sc", 0.8118, 0.1882, 0.1882], ["Sc", 0.1882, 0.1882, 0.8118], ["Sc", 0.8118, 0.8118, 0.1882], ["Ir", 0.8405, 0.8405, 0.8405], ["Ir", 0.8405, 0.8405, 0.4786], ["Ir", 0.8405, 0.4786, 0.8405], ["Ir", 0.4786, 0.8405, 0.8405], ["Ir", 0.4095, 0.4095, 0.7714], ["Ir", 0.4095, 0.4095, 0.4095], ["Ir", 0.4095, 0.7714, 0.4095], ["Ir", 0.7714, 0.4095, 0.4095]]}, "notes_on_the_results": {"doubts": ["In HSE06 the program warned of a possible lower state, with a gap or unpaired spins, though true metals can get that warning too. None was searched for.", "In r²SCAN with spin–orbit coupling the Hall tensor's terms change sharply with energy, which our row of energies may not resolve, so at 295 K it may be 10% off or more."]}, "run_times": ["relaxation of the crystal in our DFT code, with no result as it ran out of memory: 505 s on 32 vCPUs (AMD EPYC).", "r²SCAN relaxation of the crystal, with a search for lower electronic states, in our DFT code (24 atoms): 47 s on one H100.", "r²SCAN Fermi sheets at 295 K, with their orbits in a magnetic field, in our DFT code, in which at least one calculation stopped for want of memory: 250 s on 16 vCPUs (Intel Xeon).", "r²SCAN Fermi sheets at 295 K, with their orbits in a magnetic field, in our DFT code (24 atoms): 108 s on 16 vCPUs (Intel Xeon).", "r²SCAN Fermi sheets at 0 K, with their orbits in a magnetic field, in our DFT code, 2 runs (24 atoms): 182 to 233 s each on 16 vCPUs (Intel Xeon).", "PBEsol Fermi sheets at 295 K, with their orbits in a magnetic field, in our DFT code, in which at least one calculation stopped for want of memory: 172 s on 16 vCPUs (AMD EPYC).", "PBEsol Fermi sheets at 295 K, with their orbits in a magnetic field, in our DFT code (24 atoms): 120 s on 16 vCPUs (AMD EPYC 9755).", "LAK Fermi sheets at 295 K, with their orbits in a magnetic field, in our DFT code, in which at least one calculation stopped for want of memory: 227 s on 16 vCPUs (Intel Xeon).", "LAK Fermi sheets at 295 K, with their orbits in a magnetic field, in our DFT code (24 atoms): 53 s on 16 vCPUs (AMD EPYC).", "HSE06 Fermi sheets at 295 K, with their orbits in a magnetic field, in our DFT code, in which at least one calculation stopped for want of memory: 274 s on 16 vCPUs (Intel Xeon).", "HSE06 Fermi sheets at 295 K, with their orbits in a magnetic field, in our DFT code (24 atoms): 215 s on 16 vCPUs (Intel Xeon).", "r²SCAN with spin–orbit coupling Fermi sheets at 295 K, with their orbits in a magnetic field, in our DFT code, in which at least one calculation stopped for want of memory: 405 s on 16 vCPUs (Intel Xeon).", "r²SCAN with spin–orbit coupling Fermi sheets at 295 K, with their orbits in a magnetic field, in our DFT code (24 atoms): 368 s on 16 vCPUs (Intel Xeon).", "r²SCAN Fermi sheets at 295 K, for the sum over their triangles, in our DFT code, in which at least one calculation stopped for want of memory: 206 s on 16 vCPUs (Intel Xeon).", "r²SCAN Fermi sheets at 295 K, for the sum over their triangles, in our DFT code (24 atoms): 262 s on 32 vCPUs (AMD EPYC).", "PBEsol Fermi sheets at 295 K, for the sum over their triangles, in our DFT code, in which at least one calculation stopped for want of memory: 81 s on 16 vCPUs (AMD EPYC).", "PBEsol Fermi sheets at 295 K, for the sum over their triangles, in our DFT code (24 atoms): 121 s on 32 vCPUs (AMD EPYC).", "LAK Fermi sheets at 295 K, for the sum over their triangles, in our DFT code, in which at least one calculation stopped for want of memory: 107 s on 16 vCPUs (AMD EPYC).", "LAK Fermi sheets at 295 K, for the sum over their triangles, in our DFT code (24 atoms): 502 s on 32 vCPUs (Intel Xeon).", "HSE06 Fermi sheets at 295 K, for the sum over their triangles, in our DFT code (24 atoms): 796 s on 16 vCPUs (Intel Xeon).", "r²SCAN with spin–orbit coupling Fermi sheets at 295 K, for the sum over their triangles, in our DFT code, in which at least one calculation stopped for want of memory: 470 s on 16 vCPUs (Intel Xeon).", "r²SCAN with spin–orbit coupling Fermi sheets at 295 K, for the sum over their triangles, in our DFT code (24 atoms): 641 s on 32 vCPUs (AMD EPYC)."]}